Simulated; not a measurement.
{"formula": "CdTe", "space_group": "F-43m", "property": "a dopant's or impurity's charge states, levels and formation energy", "of": {"defect": "P on Te's site"}, "series": ["Guests on Te's site in CdTe (F-43m)", "P on Te's site in different crystals"], "results": {"r²SCAN+rVV10": {"method": {"name": "r²SCAN+rVV10 supercell at one k-point, searched from several starting structures in PBEsol, corrected for its size, and set against HSE06's band edges, with the energies of the states that are stable or nearly so from a larger supercell of 128 atoms at four k-points", "program": "VASP 6.6.1 for the supercells and the alignment of the band edges, and our DFT code for the host's permittivities, gap in HSE06 and competing phases, with our own scripts for the search, the relaxations and the size correction", "known_error": "As it's run here, 23 levels of single acceptors were 0.20 eV from measured ones on average, or 48% of their mean depth, and mostly too deep. It gave no value for 1 more, which may be the harder ones. The tests of the method as it's run here weren't blind: the calculation, and our rules for which values count, were refined after results on those cases had been seen, though nothing was fitted to them. With earlier builds and no larger supercell, a blind test missed our pass mark on 15 acceptors, whose depths were 0.20 eV from measured ones on average (75% of the mean depth), and mostly too large. Formation energies were checked only for 8 interstitial 3d metals in Si, and were 0.43 eV (16%) from measured ones on average, and mostly too low.", "formation_energies": "They are VASP's, all raised by 0.02 eV, which is our DFT code's difference from it on single points at a charge of −1, each with its own elements. That is because VASP's PAW files here are lighter."}, "values": {"host_band_gap_in_HSE06_eV": 1.57, "stable_charges": [0, -1], "transition_levels": [{"charges": "0/-1", "rests_on": "a hydrogen-like model with r²SCAN's band mass", "above_valence_band_eV": 0.07, "below_conduction_band_eV": 1.5, "kind": "shallow acceptor"}], "formation_energy_with_fermi_level_at_valence_band_top_eV": {"+1": 1.47, "0": 1.26, "-1": 1.34}, "formation_energy_with_fermi_level_in_mid_gap_eV": 0.55, "growth_for_these_energies": {"favours_the_defect": "most", "chemical_potentials_from_elements_at_0_K_eV": {"P": -0.24, "Te": -0.99}, "in_equilibrium_with": ["solid Cd₃P₂ from the Materials Project", "solid CdP₂ from the Materials Project"]}}, "bader_charges": {"method": "Bader's partition of r²SCAN+rVV10's density in our DFT code, on VASP's structures and spins, in units of e. They are usually much smaller than formal charges.", "by_the_cell's_charge": {"−1": {"guest": -0.84, "atom_that_it_replaces": -0.61, "nearest_neighbours": [{"element": "Cd", "count": 4, "mean_charge": 0.61, "in_the_perfect_crystal": 0.61}]}}}, "second_code": {"method": "Our DFT code repeated the stable states in r²SCAN+rVV10 as single points on VASP's structures and spins, with its own PAW files and its own energies of the elements. It then searched each for a lower electronic state, with the spin free and the atoms held. The structures, the band edges, any change in a larger supercell and any hydrogen-like estimate are taken from the first calculation, so those aren't checked.", "formation_energy_from_the_elements_in_mid_gap": {"VASP_eV": 1.28, "dft_eV": 1.29, "difference_as_percent": 1.3}, "search_by_charge": {"−1": "It found no state more than 0.05 eV lower."}}}, "HSE06": {"method": {"name": "HSE06 supercell at one k-point, with the atoms relaxed from where r²SCAN+rVV10 left them after a search in PBEsol, and corrected for its size, with r²SCAN+rVV10's changes of energy in a larger supercell of 128 atoms at four k-points", "program": "Our DFT code, after the semilocal runs in VASP 6.6.1, with our own scripts for the search, the relaxations and the size correction", "known_error": "As it's run here, 22 levels of single acceptors were 0.12 eV from measured ones on average, or 29% of their mean depth. It gave no value for 2 more, which may be the harder ones. The tests of the method as it's run here weren't blind: the calculation, and our rules for which values count, were refined after results on those cases had been seen, though nothing was fitted to them."}, "values": {"host_band_gap_eV": 1.57, "stable_charges": [0, -1], "transition_levels": [{"charges": "0/-1", "above_valence_band_eV": 0.18, "below_conduction_band_eV": 1.4, "doubt": "Its hole may be widely spread, which in so small a cell makes it too deep"}]}}, "DD-RSH-CAM": {"method": {"name": "DD-RSH-CAM supercell at one k-point, with the atoms relaxed from where r²SCAN+rVV10 left them after a search in PBEsol, and corrected for its size, with r²SCAN+rVV10's changes of energy in a larger supercell of 128 atoms at four k-points", "program": "Our DFT code, after the semilocal runs in VASP 6.6.1, with our own scripts for the search, the relaxations and the size correction", "known_error": "As it's run here, 20 levels of single acceptors were 0.53 eV from measured ones on average, or 122% of their mean depth, and mostly too deep. We count that as a miss. It gave no value for 4 more, which may be the harder ones. The tests of the method as it's run here weren't blind: the calculation, and our rules for which values count, were refined after results on those cases had been seen, though nothing was fitted to them."}, "values": {"host_band_gap_eV": 1.96, "stable_charges": [1, 0, -1], "transition_levels": [{"charges": "+1/0", "above_valence_band_eV": 0.06, "below_conduction_band_eV": 1.9, "doubt": "One of its states may have a widely spread carrier, so it is less sure"}, {"charges": "0/-1", "above_valence_band_eV": 0.32, "below_conduction_band_eV": 1.64, "doubt": "Its hole may be widely spread, which in so small a cell makes it too deep"}]}}}, "agreement": "The functionals r²SCAN+rVV10, HSE06 and DD-RSH-CAM agree that this defect can turn negative (an acceptor level), but not on whether it can also turn positive (a donor level): in r²SCAN+rVV10 and HSE06 it is stable at a charge of 0 and −1; in DD-RSH-CAM at +1, 0 and −1. A level counts here however deep it is, and needn't dope the crystal. The one level that can be compared is (0/−1): r²SCAN+rVV10, HSE06 and DD-RSH-CAM put it 4%, 11% and 16% of the way up their gaps, and differ by 12% of the gap. In r²SCAN+rVV10 it is taken as shallow, with a hydrogen-like model's depth. These results aren't independent: the hybrids start from r²SCAN+rVV10's structures and spins, or from each other's, and try no other charge, and r²SCAN+rVV10 takes HSE06's band edges.", "formation_energy_from_the_elements_in_mid_gap": {"about": "The guest comes from its element at 0 K, and any atom that it replaces returns to its own, so no compound limits their chemical potentials. The Fermi level is in the middle of HSE06's gap, and each method has its own lowest charge there. The elements have r²SCAN's structures and magnetic orders in each method, but for weak moments and moves worth under 0.05 eV, and any change that r²SCAN found in a larger supercell is added in each. Unless it's noted otherwise, the r²SCAN and rev-vdW-DF2 values are VASP's, shifted by our DFT code's difference from it on single points in r²SCAN. The HSE06 value comes from the same code and supercells as its levels, with no dispersion forces. The rev-vdW-DF2 value comes from single points in VASP on r²SCAN's structures and spins, at each charge within 0.5 eV of the lowest in r²SCAN. HSE06's and rev-vdW-DF2's formation energies haven't been checked against measurements.", "r²SCAN+rVV10": {"program": "VASP, shifted towards our DFT code", "charge": -1, "energy_eV": 1.29}, "HSE06": {"program": "our DFT code", "charge": -1, "energy_eV": 1.36, "by_charge_with_fermi_level_at_valence_band_top_eV": {"0": 1.97, "−1": 2.15}}, "rev-vdW-DF2": {"program": "VASP, shifted towards our DFT code", "charge": -1, "energy_eV": 1.06}, "agreement": {"on_the_sign": "they agree", "spread_eV": 0.3, "spread_as_percent_of_the_mean_size": 24}}, "explaining_quantities": {"about": "These are for the first supercell, and the charges that came out stable, except those whose energy is only an estimate. Each functional relaxes from the last one's structure, and stops once it's predicted to gain under 8 meV more (16 in r²SCAN, after its first step), so distances may be a few hundredths of an Å off its own minimum, or still the last one's. One k-point can split bonds that should be equal, by as much as 6% for a soft centre in a narrow gap, and so a splitting of that size doesn't show a real distortion. A guest's move off its site may be false too. Orbitals are Kohn–Sham ones at the supercell's one k-point, which misses the band edges, and count from that functional's own valence-band top with no correction for the cell's charge, so they aren't transition levels. The nearest atoms needn't all be bonded.", "host_band_edges_on_r²SCAN+rVV10's_structure_with_the_mean_potentials_aligned": {"r²SCAN+rVV10": {"valence_band_top_eV": 0.0, "conduction_band_bottom_eV": 1.17}, "HSE06": {"valence_band_top_eV": -0.25, "conduction_band_bottom_eV": 1.32}}, "host_static_permittivity_in_r²SCAN_principal_values": [10.4, 10.4, 10.4], "r²SCAN+rVV10": {"moments_and_shares": "within VASP's atomic spheres", "nearest_atoms_of_the_replaced_atom_Å": {"Cd": [2.81, 2.82, 2.83, 2.83]}, "by_charge": {"-1": {"no_atom_moved_in_this_functional": true, "nearest_atoms_Å": {"Cd": [2.5, 2.51, 2.51, 2.51]}, "guest_off_its_site_Å": 0.01, "largest_move_of_a_host_atom_Å": 0.32, "the_cell's_moment_μB": 0, "highest_filled_orbital": {"eV": 0.02, "percent_on_the_guest": 6}, "lowest_empty_orbital": {"eV": 2.13, "percent_on_the_guest": 2}}}}, "HSE06": {"moments_and_shares": "Hirshfeld's and Voronoi's, in our DFT code", "nearest_atoms_of_the_replaced_atom_Å": {"Cd": [2.81, 2.82, 2.83, 2.83]}, "by_charge": {"0": {"no_atom_moved_in_this_functional": true, "nearest_atoms_Å": {"Cd": [2.51, 2.51, 2.52, 2.52]}, "guest_off_its_site_Å": 0.01, "largest_move_of_a_host_atom_Å": 0.31, "the_cell's_moment_μB": 1, "moment_on_the_guest_μB": 0.1, "highest_filled_orbital": {"eV": -0.07, "percent_on_the_guest": 5}, "lowest_empty_orbital": {"eV": 0.15, "percent_on_the_guest": 8}}, "-1": {"no_atom_moved_in_this_functional": true, "nearest_atoms_Å": {"Cd": [2.5, 2.51, 2.51, 2.51]}, "guest_off_its_site_Å": 0.01, "largest_move_of_a_host_atom_Å": 0.32, "the_cell's_moment_μB": 0, "highest_filled_orbital": {"eV": -0.02, "percent_on_the_guest": 7}, "lowest_empty_orbital": {"eV": 2.58, "percent_on_the_guest": 2}}}}, "DD-RSH-CAM": {"moments_and_shares": "Hirshfeld's and Voronoi's, in our DFT code", "nearest_atoms_of_the_replaced_atom_Å": {"Cd": [2.81, 2.82, 2.83, 2.83]}, "by_charge": {"+1": {"nearest_atoms_Å": {"Te": [2.55], "Cd": [2.55, 2.58, 2.58]}, "guest_off_its_site_Å": 1.04, "largest_move_of_a_host_atom_Å": 1.07, "the_cell's_moment_μB": 0, "highest_filled_orbital": {"eV": -0.13, "percent_on_the_guest": 4}, "lowest_empty_orbital": {"eV": 2.45, "percent_on_the_guest": 15}}, "0": {"nearest_atoms_Å": {"Cd": [2.51, 2.51, 2.54, 2.54]}, "guest_off_its_site_Å": 0.02, "largest_move_of_a_host_atom_Å": 0.3, "the_cell's_moment_μB": 1, "moment_on_the_guest_μB": 0.13, "highest_filled_orbital": {"eV": -0.08, "percent_on_the_guest": 4}, "lowest_empty_orbital": {"eV": 0.43, "percent_on_the_guest": 12}}, "-1": {"no_atom_moved_in_this_functional": true, "nearest_atoms_Å": {"Cd": [2.5, 2.51, 2.51, 2.51]}, "guest_off_its_site_Å": 0.01, "largest_move_of_a_host_atom_Å": 0.32, "the_cell's_moment_μB": 0, "highest_filled_orbital": {"eV": -0.01, "percent_on_the_guest": 8}, "lowest_empty_orbital": {"eV": 2.97, "percent_on_the_guest": 2}}}}}, "structure": {"host": {"relaxed_in": "r²SCAN+rVV10", "relaxed_by": "our DFT code", "cell": {"a": 6.517}, "sites": [["Cd", "4a", 0, 0, 0], ["Te", "4c", 0.25, 0.25, 0.25]], "starting_structure": "a measured one from the Crystallography Open Database"}, "defect_in_r²SCAN+rVV10": {"supercell_vectors_Å": [[9.775, 0.0, -9.775], [0.0, 9.775, -9.775], [9.775, 9.775, 0.0]], "the_16_nearest_atoms_from_the_guest_by_charge_Å": {"-1": [["Cd", -1.45, 1.45, 1.44], ["Cd", -1.44, -1.45, -1.45], ["Cd", 1.45, -1.45, 1.45], ["Cd", 1.45, 1.46, -1.45], ["Te", -0.03, 3.21, 3.21], ["Te", -3.22, 3.22, 0.03], ["Te", 3.23, -0.05, 3.22], ["Te", 3.23, 3.21, -0.04], ["Te", -3.22, -0.04, -3.23], ["Te", 0.04, 3.22, -3.23], ["Te", -3.23, 0.02, 3.22], ["Te", -3.22, -3.23, -0.03], ["Te", 0.03, -3.23, 3.22], ["Te", 3.23, 0.02, -3.23], ["Te", 3.23, -3.23, 0.02], ["Te", -0.02, -3.24, -3.23]]}}}, "notes": {"on all the methods": ["Charges from +1 to −1 were calculated, in a supercell of 54 atoms whose images lie 13.8 Å apart. There, at one mean-value k-point, away from Γ, VASP relaxed 27 defect structures with PBEsol, and then, with r²SCAN+rVV10, the best at each charge that the defect held. A relaxation stops, often at its first step in the second functional, once it is predicted to gain under 4 meV more in the first or 8 meV in the second (16 after its first step), and that gain is counted. One that runs out of steps may have up to 50 meV left. The size correction (after Kumagai and Oba) uses a static permittivity of 10.4. Of the structures in PBEsol, 16 began from random distortions, at charges of +1 and −1, and twelve of these came to no usable end. Where PBEsol left other forms near the best there, the lowest few were relaxed in r²SCAN+rVV10 too. Last, one in PBEsol began from the best structure of a nearby charge. That stage found no clearly lower state that is counted.", "Only the nearest neighbours are listed, so longer bonds may be left out.", "Every value leaves out spin–orbit coupling, which in r²SCAN+rVV10 narrows the host's gap by 0.26 eV (22%).", "The host was relaxed with its symmetry kept. On a coarser k-mesh that both codes took, VASP's gap with the supercell's PAW files differs from our DFT code's in HSE06 by −0.092 eV (−5.8%), and in DD-RSH-CAM by −0.060 eV (−3.1%). The conduction-band bottom is set by our DFT code's gap, so depths below it from VASP's cells would change by as much against VASP's own.", "DD-RSH-CAM's share of exact exchange comes from the electronic permittivity in r²SCAN, and wasn't made self-consistent. Fitted to the screening in the random-phase approximation on r²SCAN's bands, its inverse range is 1.14 Å⁻¹.", "The search can still miss a lower structure. In 91 settled defects of a random sample, twelve further random starting structures at each charge that they held lowered the least energy at some Fermi level by over 0.1 eV in 11, in r²SCAN's first supercell. The median of those falls was 0.4 eV (17% of the gap), and the largest 1.9 eV. Counting unstable charges too, 27 of 424 states fell by over 0.1 eV. This record's values include no such further random structures.", "To scale any error here, 0.1 eV is 6.3% of this crystal's gap in HSE06. The tests and other runs of ours that the methods' notes cite mostly used earlier builds of the programs."], "on r²SCAN+rVV10": ["Aligned by the mean electrostatic potential, HSE06's valence-band top lies 0.25 eV below r²SCAN+rVV10's, and its conduction-band bottom 0.15 eV above r²SCAN+rVV10's, whose gap is 1.17 eV with the supercell's settings. Unless it is said below, a deep level stays put while those edges move, so its depth changes by that edge's shift.", "With r²SCAN+rVV10, VASP also relaxed the states that are stable or nearly so in a larger supercell, of 128 atoms whose images lie 18.4 Å apart, and corrected them likewise. That changed their energies by −0.02 eV at +1 and −0.02 eV at −1. In that cell they and the perfect crystal were last relaxed with four k-points in place of one, which by itself changed their energies by up to 0.01 eV. The results include those changes, while the structures are the first cell's. Any other charge takes the change of the nearest one that was repeated. Counting from the valence-band top, the first cell alone gave (0/−1) shallow, about 0.075 eV from the valence-band top by a hydrogen-like model.", "The level (0/−1) is shallow: no deeper state of its hole was found by a search that began in PBEsol, and a hydrogen-like model with a calculated band mass of 0.6 free-electron masses binds it by roughly 0.075 eV. No positive state was found to be stable in the gap (though the crossing (+1/−1) lies only 0.07 eV inside the valence band).", "At a charge of −1, it has 4 Cd at 2.51 Å, where Te had 4 Cd at 2.82 Å.", "At a charge of +1 it or the atoms near it can rearrange, but the best such structure that was found misses being stable by 0.21 eV where it comes nearest: it has 3 Cd at 2.56 Å and 1 Te at 2.59 Å, where Te had 4 Cd at 2.82 Å (of which 1 Cd is now 4.19 Å away), and lies 1.1 Å off the site, and one Te atom has moved 1.0 Å towards the defect's site.", "With the Fermi level less than 0.24 eV below the conduction-band bottom its energy is below zero, so it would form until it had pushed the Fermi level back.", "The chemical potentials rest on energies at 0 K in r²SCAN+rVV10, by our DFT code, of the elements, the host and any competing phases, each relaxed within its symmetry and searched for lower magnetic states in small cells. Those phases were picked from lists of known and predicted crystals by earlier calculations and learned potentials' estimates, so one may have been missed. Unmeasured cells that seem to be only the host with a little of the guest weren't counted."], "on HSE06": ["Our DFT code then relaxed the perfect cell and three of the defect's structures in HSE06, on the same lattice but without dispersion forces. The perfect cell's atoms hardly moved. The valence-band top is the perfect cell's highest level, moved by HSE06's step from its k-point to the true top, and the gap of 1.6 eV is HSE06's by our DFT code.", "A carrier is widely spread in the hybrid. In so small a cell such a hole's exchange with itself and the size correction tend to make its level too deep, and it may really be shallow.", "At each structure's end our DFT code searched for a lower electronic state, with the net spin free. The atoms were held in that search, so it can miss a state that is lower only once they have moved. For the states that count it found none more than 0.03 eV lower.", "With r²SCAN+rVV10, VASP also relaxed the states that are stable or nearly so in a larger supercell, of 128 atoms whose images lie 18.4 Å apart, and corrected them likewise. That changed their energies by −0.02 eV at +1 and −0.02 eV at −1. In that cell they and the perfect crystal were last relaxed with four k-points in place of one, which by itself changed their energies by up to 0.01 eV. HSE06 wasn't run in that cell, and its energies at those charges are given the same changes. Any other charge takes the change of the nearest one that was repeated.", "As the Fermi level rises through the gap, the defect's charge goes from 0 to −1. (0/−1) lies 0.18 eV above the valence-band top and 1.40 eV below the conduction-band bottom. No positive state was found to be stable in the gap (though the crossing (+1/0) lies only 0.12 eV inside the valence band).", "Counting from the valence-band top, the study from r²SCAN+rVV10's energies, in the same gap, has (0/−1) shallow, about 0.075 eV from the valence-band top by a hydrogen-like model.", "At a charge of −1, it has 4 Cd at 2.51 Å, where Te had 4 Cd at 2.82 Å. At a charge of 0, with one unpaired electron, it has 4 Cd at 2.51 Å, where Te had 4 Cd at 2.82 Å.", "At a charge of +1 it can rearrange, but the best such structure that was found misses being stable by 0.12 eV where it comes nearest: it has 3 Cd at 2.55 to 2.57 Å and 1 Te at 2.55 Å, where Te had 4 Cd at 2.82 Å (of which 1 Cd is now 4.19 Å away), and lies 1.0 Å off the site, and one Te atom has moved 1.1 Å towards the defect's site.", "The defect's own relaxation in HSE06 gained 0.01 eV at +1, 0.00 eV at 0 and 0.00 eV at −1. At a charge of 0 a carrier has a wide orbital, which in so small a cell gains up to 0.07 eV too much by exchange with itself, so it may be bound that much less.", "The following capture's numbers are only for information, and aren't settled, since a carrier has a wide orbital, which so small a cell confines. At a charge of 0 the defect can capture an electron from the conduction-band bottom, which frees 1.40 eV. The atoms then move, by 0.5 amu^½ Å in mass-weighted distance, and give 0.06 eV to phonons, so the emission peaks at 1.34 eV. Of that relaxation, 0.05 eV is the correction for the cell's size, mostly for the ions' polarisation beyond it. The motion and its forces are only those within the cell. They relax too little within the cell for the phonons' energy to be told from noise, but by a classical estimate the band is 0.13 eV wide at half its height at 300 K. The two states' parabolas cross 8.0 eV up, which is the classical barrier to capture without light. Any error in HSE06's gap passes into these energies."], "on DD-RSH-CAM": ["Our DFT code then relaxed the perfect cell and three of the defect's structures in DD-RSH-CAM, on the same lattice but without dispersion forces. The perfect cell's atoms hardly moved. The valence-band top is the perfect cell's highest level, moved by DD-RSH-CAM's step from its k-point to the true top, and the gap of 2.0 eV is DD-RSH-CAM's by our DFT code. DD-RSH-CAM's share of exact exchange falls from 100% at short range to 13% at long range, which is the inverse of the crystal's electronic permittivity, and is half way between at 0.4 Å.", "A carrier is widely spread in the hybrid. In so small a cell such a hole's exchange with itself and the size correction tend to make its level too deep, and it may really be shallow.", "At each structure's end our DFT code searched for a lower electronic state, with the net spin free. The atoms were held in that search, so it can miss a state that is lower only once they have moved. For the states that count it found none more than 0.03 eV lower.", "With r²SCAN+rVV10, VASP also relaxed the states that are stable or nearly so in a larger supercell, of 128 atoms whose images lie 18.4 Å apart, and corrected them likewise. That changed their energies by −0.02 eV at +1 and −0.02 eV at −1. In that cell they and the perfect crystal were last relaxed with four k-points in place of one, which by itself changed their energies by up to 0.01 eV. DD-RSH-CAM wasn't run in that cell, and its energies at those charges are given the same changes. Any other charge takes the change of the nearest one that was repeated.", "As the Fermi level rises through the gap, the defect's charge goes from +1 to 0, then −1. (+1/0) lies 0.06 eV above the valence-band top and 1.90 eV below the conduction-band bottom. (0/−1) lies 0.32 eV above the valence-band top and 1.64 eV below the conduction-band bottom.", "Counting from the valence-band top, the study from r²SCAN+rVV10's energies, in HSE06's gap of 1.6 eV, has (0/−1) shallow, about 0.075 eV from the valence-band top by a hydrogen-like model.", "At a charge of −1, it has 4 Cd at 2.51 Å, where Te had 4 Cd at 2.82 Å. At a charge of 0, with one unpaired electron, it has 4 Cd at 2.51 to 2.54 Å, where Te had 4 Cd at 2.82 Å. At a charge of +1, it has 3 Cd at 2.55 to 2.58 Å and 1 Te at 2.55 Å, where Te had 4 Cd at 2.82 Å (of which 1 Cd is now 4.16 Å away), and lies 1.0 Å off the site, and one Te atom has moved 1.1 Å towards the defect's site.", "The defect's own relaxation in DD-RSH-CAM gained 0.01 eV at +1, 0.01 eV at 0 and 0.00 eV at −1. At a charge of 0 a carrier has a wide orbital, which in so small a cell gains up to 0.20 eV too much by exchange with itself, so it may be bound that much less.", "The following capture's numbers are only for information, and aren't settled, since a carrier has a wide orbital, which so small a cell confines. At a charge of 0 the defect can capture an electron from the conduction-band bottom, which frees 1.64 eV. The atoms then move, by 0.9 amu^½ Å in mass-weighted distance, and give 0.07 eV to phonons, so the emission peaks at 1.57 eV. Of that relaxation, 0.05 eV is the correction for the cell's size, mostly for the ions' polarisation beyond it. The motion and its forces are only those within the cell. They relax too little within the cell for the phonons' energy to be told from noise, but by a classical estimate the band is 0.14 eV wide at half its height at 300 K. As it came, that energy is 20 meV, for a Huang–Rhys factor of 3.5, which is only for information. The two states' parabolas cross 8.9 eV up, which is the classical barrier to capture without light. Any error in DD-RSH-CAM's gap passes into these energies.", "The level (+1/0) lies so near the valence-band top that the charge +1 may not be stable."]}, "run_times": ["HSE06 single point, with a search for lower states, in our DFT code, 2 runs (54 atoms): 214 to 442 s each on 8 vCPUs (AMD EPYC, Intel Xeon).", "HSE06 relaxation, with a search for lower states, in our DFT code, 4 runs (54 atoms): 151 to 1,032 s each on 8 vCPUs (AMD EPYC, Intel Xeon).", "HSE06 band edges of the host in our DFT code (2 atoms): 4 s on 16 vCPUs (AMD EPYC).", "DD-RSH-CAM single point, with a search for lower states, in our DFT code, 2 runs (54 atoms): 166 to 529 s each on 8 vCPUs (AMD EPYC).", "DD-RSH-CAM relaxation, with a search for lower states, in our DFT code, 4 runs (54 atoms): 184 to 2,409 s each on 8 vCPUs (AMD EPYC, Intel Xeon).", "DD-RSH-CAM band edges of the host in our DFT code (2 atoms): 7 s on 16 vCPUs (AMD EPYC).", "HSE06 single point of a reference in our DFT code, 2 runs (3 to 4 atoms): 9 to 22 s each on 8 vCPUs (AMD EPYC).", "r²SCAN+rVV10 single point, with a search for lower states, in our DFT code, 2 runs (54 atoms): 55 to 91 s each on 8 vCPUs (AMD EPYC, Intel Xeon).", "r²SCAN+rVV10 single point of a reference in our DFT code, 2 runs (3 to 4 atoms): 6 to 12 s each on 8 vCPUs (AMD EPYC, Intel Xeon)."]}